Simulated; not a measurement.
{"material": "amorphous SiO₂/largely crystalline HfO₂ with an oxide layer of 75% In and 25% Sr", "family": "dipole layers between amorphous silica and largely crystalline hafnia", "design": {"dopant": "In", "codopant": "Sr", "share": 25}, "added_cations_1e14_per_cm2": {"In": 5.44, "Sr": 1.81}, "method": "Learned potentials made this structure. NEP89 quenched the two films, and PET-MAD relaxed them, and then, with every mass set to 25 u, melted the middle of the stack at 5000 K, held it at 3200 K for 4.5 ps, cooled it to 1400 K in 9 ps and then to 100 K, and relaxed it. r²SCAN at 500 eV (PAW, Γ point, dipole correction) then relaxed it for up to 12 steps, towards 0.12 eV/Å. Atoms tagged 0 stayed where the potentials put them, and those tagged 2 moved as one body. The undoped stacks' and crystalline oxides' values were calculated beforehand in the DFT code, with the same PAW files. A threshold shift is the vacuum step of a blank, which is the same stack with a layer of HfO₂, less this stack's.", "check_against_measurements": "This method missed its check: for six elements, differences between mean shifts were 0.32 V off, where 0.25 was allowed and predicting no change gives 0.44. That supports a large change's direction, and not its size. The other quantities are unchecked. No measured shift was compared for In. Measured with Sr alone, in other stacks: the most negative of five caps of unknown dose (Kirsch et al., Applied Physics Letters, 2008), whose shifts were 0.25 to 0.6 V in size (Sivasubramani et al., VLSI Symposium 2007).", "limits": "There is no silicon channel, gate metal or fixed charge, and the layer was put at the interface by hand. The potentials have no explicit long-range electrostatics. PET-MAD's energies favour large dipoles more than r²SCAN's do, so it probably exaggerates differences between layers. The slab's free faces can set its gap. The melt's height is fixed by an assumed volume for each oxide, which the added thickness mostly repeats.", "note": "This is one small glass. Its step scatters from glass to glass by 0.6 to 1.2 V, depending on the layer, so only the mean of many is a prediction. A state's shares are as the DFT code divides it among the atoms, and another division would give other shares.", "zero_of_the_shifts": "The blank only adds HfO₂ to HfO₂, which should shift nothing, yet its vacuum step lies 0.26 ± 0.05 V from that of the stack with no layer, for an unknown cause. So the zero of these shifts is unsure by about that much, and those from the blank were mostly more negative than the measured ones.", "threshold_shift_of_all_cells_V": {"mean": -0.549, "standard_error": 0.076, "cells": 127, "mean_from_the_stack_with_no_layer": -0.278}, "r2SCAN": {"vacuum_step_hafnia_less_silica_eV": -1.663, "slab_gap_eV": 3.029, "highest_filled_state_shares": {"Si": 0.05, "O": 0.94, "Hf": 0.0, "In": 0.0, "Sr": 0.01}, "lowest_empty_state_shares": {"Si": 0.02, "O": 0.59, "Hf": 0.07, "In": 0.3, "Sr": 0.02}, "threshold_shift_V": 0.183, "largest_force_left_eV_per_angstrom": 0.098, "dopants": {"In": {"effective_coordination_number": 4.63, "oxygen_bond_angstrom": 2.119, "share_of_its_oxygens_on_Si": 0.23, "share_of_its_oxygens_on_Hf": 0.77}, "Sr": {"effective_coordination_number": 4.84, "oxygen_bond_angstrom": 2.558, "share_of_its_oxygens_on_Si": 0.75, "share_of_its_oxygens_on_Hf": 0.25}}, "Si_O_Si_bridges": 44, "oxygens_on_one_Si": 8, "O_O_bonds": 0}, "structure_from_the_learned_potentials": {"cell_angstrom": [10.5, 10.5, 29.0], "elements": "Si O Si O O O O O O Si O O Si O O O Si O O O Si O O O Si O O O O O Si O Si Si Si Si Si Si O O O O O Si Si O O O Si O O Si O Si Si O O Si O Si O O O O Si O O O O O Si O O Hf O O O O O O O O Hf Hf O Hf O O Hf O O O O O O O O O Hf Hf Hf Hf Hf Hf Hf O Hf O O O O O Hf Hf Hf Hf O O O Hf O O O Hf O O O Hf O O O O O Hf Hf O O O O Hf O Hf O O In O O In In In O O O Sr In O O In O Sr O O O", "tags": "0010100110000100011111110000010100001110001101101101011001100100011011102112212211121121212121122212121112211112112122112222112222121221121212211111111111111111111", "positions_angstrom": [[4.132, 8.754, 5.871], [2.688, 8.373, 5.169], [9.087, 10.23, 12.073], [7.721, 10.191, 6.232], [2.691, 10.487, 10.34], [3.812, 10.216, 6.478], [1.936, 1.716, 5.989], [4.104, 2.365, 10.267], [4.088, 9.207, 12.071], [5.612, 3.394, 6.582], [0.353, 2.418, 8.079], [10.269, 0.332, 6.585], [8.254, 7.881, 8.406], [9.527, 2.875, 10.245], [8.756, 3.938, 7.841], [3.432, 5.638, 8.289], [9.342, 2.672, 8.672], [9.241, 2.691, 15.086], [1.174, 4.805, 16.194], [6.59, 2.311, 10.51], [2.957, 9.012, 10.898], [6.579, 1.783, 16.378], [7.594, 0.102, 11.535], [1.605, 6.18, 10.019], [0.407, 1.832, 6.54], [3.043, 1.366, 8.258], [9.001, 9.326, 8.389], [4.945, 4.82, 6.159], [0.233, 7.231, 5.49], [2.26, 6.101, 12.638], [9.237, 6.753, 5.929], [3.423, 8.006, 9.712], [8.638, 3.799, 6.214], [2.546, 6.866, 8.914], [3.883, 5.871, 6.734], [1.753, 7.31, 6.016], [1.3, 6.748, 11.541], [6.778, 1.462, 11.868], [1.606, 2.305, 10.595], [9.83, 2.774, 5.713], [2.514, 5.866, 5.839], [5.71, 3.415, 8.187], [10.392, 2.602, 12.674], [9.169, 2.036, 13.658], [7.04, 8.724, 6.013], [5.197, 4.619, 10.617], [1.597, 8.374, 11.522], [8.46, 1.379, 8.194], [5.448, 3.296, 9.822], [10.195, 0.466, 11.113], [4.424, 7.41, 6.759], [8.804, 7.184, 11.478], [5.634, 8.903, 5.208], [7.311, 5.855, 13.886], [0.096, 2.047, 11.16], [9.16, 6.843, 7.552], [8.917, 5.226, 5.501], [2.829, 1.494, 9.833], [8.218, 7.361, 9.953], [3.354, 1.25, 6.69], [6.888, 8.104, 7.534], [10.219, 6.42, 11.631], [7.098, 3.296, 5.917], [4.581, 2.198, 6.178], [8.854, 0.055, 7.344], [5.945, 4.744, 16.617], [5.36, 1.056, 12.618], [1.863, 7.658, 7.636], [6.4, 7.054, 14.541], [8.544, 5.762, 15.033], [4.177, 0.012, 13.087], [8.114, 7.74, 5.266], [9.181, 1.594, 23.777], [7.196, 1.699, 18.294], [7.626, 6.99, 18.147], [6.372, 1.592, 23.827], [9.182, 5.096, 23.774], [8.108, 8.582, 20.215], [1.442, 3.343, 22.015], [3.937, 8.592, 23.778], [6.363, 9.098, 16.691], [8.007, 5.04, 20.166], [0.686, 8.25, 17.33], [10.476, 10.341, 23.404], [8.366, 3.491, 17.973], [4.053, 3.538, 19.672], [3.932, 1.599, 23.773], [5.061, 8.343, 19.292], [7.809, 1.593, 22.304], [4.984, 5.412, 19.426], [3.973, 6.842, 21.818], [0.222, 1.486, 19.892], [9.188, 8.594, 23.778], [5.786, 2.936, 19.019], [10.496, 8.289, 19.419], [3.929, 5.096, 23.778], [6.371, 5.092, 23.828], [3.967, 3.35, 21.818], [5.659, 3.463, 15.259], [5.226, 6.843, 23.404], [6.86, 8.932, 18.624], [2.56, 5.094, 22.302], [9.55, 3.271, 19.748], [9.244, 6.706, 19.6], [3.654, 6.92, 19.666], [6.692, 3.343, 22.014], [10.479, 6.843, 23.399], [3.416, 0.21, 17.775], [5.87, 0.246, 19.014], [8.136, 1.759, 20.164], [0.715, 10.218, 18.11], [9.218, 3.342, 21.82], [1.351, 5.06, 18.332], [1.616, 1.516, 18.27], [7.809, 5.093, 22.304], [4.005, 10.217, 19.63], [9.221, 10.342, 21.82], [1.122, 5.094, 23.825], [2.388, 6.846, 18.09], [9.747, 10.187, 19.692], [1.122, 1.592, 23.831], [6.378, 8.594, 23.829], [6.695, 10.342, 22.012], [5.221, 3.343, 23.402], [2.636, 5.079, 20.145], [1.469, 1.616, 16.191], [6.697, 6.844, 22.017], [5.229, 10.341, 23.402], [1.445, 10.344, 22.016], [3.972, 10.34, 21.821], [10.231, 6.269, 17.754], [9.222, 6.844, 21.818], [4.173, 1.985, 15.454], [2.564, 8.594, 22.304], [2.558, 1.594, 22.304], [3.016, 1.59, 20.026], [0.381, 3.21, 18.153], [1.448, 6.845, 22.01], [0.039, 5.089, 19.935], [10.472, 3.342, 23.404], [8.348, 10.424, 18.29], [7.813, 8.593, 22.305], [1.128, 8.592, 23.827], [2.742, 8.71, 20.212], [7.816, 7.656, 15.963], [9.139, 8.644, 12.116], [9.345, 0.385, 13.564], [2.148, 0.031, 15.095], [6.744, 4.964, 18.459], [5.088, 0.265, 16.299], [2.906, 3.455, 18.01], [1.966, 8.637, 15.788], [6.534, 4.46, 13.773], [3.725, 7.076, 14.538], [2.583, 3.354, 15.756], [7.787, 6.358, 12.41], [7.703, 2.261, 12.947], [9.623, 4.336, 16.214], [4.377, 9.792, 14.56], [3.448, 4.085, 12.087], [3.914, 4.445, 14.599], [9.586, 8.525, 16.32], [2.73, 0.745, 13.224]]}, "structure_after_r2SCAN": {"cell_angstrom": [10.5, 10.5, 29.0], "elements": "Si O Si O O O O O O Si O O Si O O O Si O O O Si O O O Si O O O O O Si O Si Si Si Si Si Si O O O O O Si Si O O O Si O O Si O Si Si O O Si O Si O O O O Si O O O O O Si O O Hf O O O O O O O O Hf Hf O Hf O O Hf O O O O O O O O O Hf Hf Hf Hf Hf Hf Hf O Hf O O O O O Hf Hf Hf Hf O O O Hf O O O Hf O O O Hf O O O O O Hf Hf O O O O Hf O Hf O O In O O In In In O O O Sr In O O In O Sr O O O", "tags": "0010100110000100011111110000010100001110001101101101011001100100011011102112212211121121212121122212121112211112112122112222112222121221121212211111111111111111111", "positions_angstrom": [[4.132, 8.754, 5.871], [2.688, 8.373, 5.169], [8.978, 10.244, 12.083], [7.721, 10.191, 6.232], [2.868, 10.554, 10.329], [3.812, 10.216, 6.478], [1.936, 1.716, 5.989], [3.98, 2.608, 10.221], [3.902, 9.13, 12.135], [5.612, 3.394, 6.582], [0.353, 2.418, 8.079], [10.269, 0.332, 6.585], [8.254, 7.881, 8.406], [9.486, 2.86, 10.247], [8.756, 3.938, 7.841], [3.432, 5.638, 8.289], [9.342, 2.672, 8.672], [8.994, 2.817, 14.996], [0.919, 5.174, 15.961], [6.472, 2.237, 10.416], [2.902, 9.042, 10.835], [6.275, 2.112, 16.184], [7.501, 0.079, 11.491], [1.636, 6.156, 10.039], [0.407, 1.832, 6.54], [3.043, 1.366, 8.258], [9.001, 9.326, 8.389], [4.945, 4.82, 6.159], [0.233, 7.231, 5.49], [2.135, 6.388, 12.631], [9.237, 6.753, 5.929], [3.43, 7.999, 9.708], [8.638, 3.799, 6.214], [2.546, 6.866, 8.914], [3.883, 5.871, 6.734], [1.753, 7.31, 6.016], [1.185, 6.889, 11.464], [6.655, 1.428, 11.787], [1.53, 2.264, 10.585], [9.83, 2.774, 5.713], [2.514, 5.866, 5.839], [5.71, 3.415, 8.187], [10.282, 2.606, 12.675], [8.988, 2.093, 13.602], [7.04, 8.724, 6.013], [5.34, 4.713, 10.575], [1.42, 8.505, 11.253], [8.46, 1.379, 8.194], [5.439, 3.359, 9.799], [10.12, 0.448, 11.143], [4.424, 7.41, 6.759], [8.711, 7.232, 11.452], [5.634, 8.903, 5.208], [7.122, 5.989, 13.792], [0.035, 2.023, 11.176], [9.16, 6.843, 7.552], [8.917, 5.226, 5.501], [2.816, 1.571, 9.824], [8.137, 7.407, 9.941], [3.354, 1.25, 6.69], [6.888, 8.104, 7.534], [10.133, 6.478, 11.528], [7.098, 3.296, 5.917], [4.581, 2.198, 6.178], [8.854, 0.055, 7.344], [5.569, 5.075, 16.445], [5.227, 1.011, 12.485], [1.863, 7.658, 7.636], [6.199, 7.231, 14.341], [8.308, 5.965, 14.974], [4.004, 0.053, 12.994], [8.114, 7.74, 5.266], [8.92, 2.022, 23.541], [6.912, 2.091, 18.091], [7.38, 7.366, 17.923], [6.111, 2.02, 23.591], [8.921, 5.525, 23.538], [7.84, 8.999, 19.98], [1.181, 3.771, 21.779], [3.676, 9.021, 23.542], [6.136, 9.409, 16.452], [7.745, 5.454, 19.932], [0.419, 8.661, 17.12], [10.215, 10.769, 23.168], [8.065, 3.867, 17.759], [3.771, 3.943, 19.44], [3.671, 2.027, 23.537], [4.798, 8.751, 19.06], [7.548, 2.022, 22.068], [4.724, 5.811, 19.219], [3.712, 7.27, 21.582], [-0.05, 1.92, 19.657], [8.927, 9.023, 23.541], [5.506, 3.325, 18.832], [10.237, 8.719, 19.239], [3.668, 5.525, 23.542], [6.11, 5.52, 23.592], [3.706, 3.778, 21.582], [5.352, 3.735, 15.127], [4.965, 7.271, 23.168], [6.602, 9.312, 18.382], [2.3, 5.523, 22.066], [9.273, 3.689, 19.519], [9.008, 7.12, 19.373], [3.406, 7.329, 19.43], [6.431, 3.772, 21.778], [10.218, 7.272, 23.163], [3.087, 0.587, 17.583], [5.573, 0.625, 18.722], [7.864, 2.16, 19.941], [0.397, 10.636, 17.885], [8.957, 3.77, 21.584], [1.1, 5.48, 18.087], [1.329, 1.913, 18.041], [7.548, 5.522, 22.067], [3.729, 10.618, 19.416], [8.96, 10.77, 21.584], [0.862, 5.522, 23.589], [2.169, 7.236, 17.84], [9.461, 10.609, 19.459], [0.861, 2.021, 23.595], [6.117, 9.023, 23.593], [6.434, 10.771, 21.776], [4.961, 3.772, 23.166], [2.364, 5.496, 19.904], [1.158, 1.995, 15.966], [6.436, 7.273, 21.781], [4.968, 10.77, 23.166], [1.184, 10.772, 21.779], [3.711, 10.768, 21.585], [10.024, 6.72, 17.571], [8.961, 7.273, 21.581], [3.845, 2.236, 15.274], [2.304, 9.023, 22.068], [2.297, 2.022, 22.068], [2.739, 2.0, 19.81], [0.069, 3.628, 17.881], [1.187, 7.273, 21.774], [-0.218, 5.48, 19.701], [10.211, 3.77, 23.168], [8.062, 10.828, 18.062], [7.553, 9.022, 22.069], [0.868, 9.02, 23.591], [2.474, 9.114, 19.978], [7.584, 7.961, 15.734], [9.04, 8.658, 12.166], [9.174, 0.441, 13.563], [1.916, 0.403, 14.926], [6.475, 5.369, 18.229], [4.823, 0.567, 16.156], [2.624, 3.83, 17.78], [1.692, 9.013, 15.604], [6.383, 4.574, 13.676], [3.517, 7.377, 14.455], [2.294, 3.699, 15.506], [7.686, 6.386, 12.33], [7.552, 2.288, 12.837], [9.417, 4.504, 16.027], [4.173, 9.966, 14.508], [3.413, 4.468, 11.866], [3.682, 4.699, 14.362], [9.313, 8.891, 16.116], [2.572, 0.818, 13.016]]}, "run_times": ["melt and quench of 2 cells with the learned potential PET-MAD, 64 runs (163 atoms): 2,027 to 4,912 s each on 4 vCPUs (AMD EPYC, Intel Xeon).", "r²SCAN relaxation, 127 runs (163 atoms): 136 to 1,043 s each on 16 vCPUs (AMD EPYC, Intel Xeon).", "HSE06 single point, 4 runs (163 atoms): 420 to 833 s each on 16 vCPUs (AMD EPYC, Intel Xeon)."]}